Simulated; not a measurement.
{"formula": "MgNb2O6", "space_group": "Pbcn", "property": "shifts of the vibrations at Γ with pressure", "method": {"name": "harmonic modes at Γ, from force constants by perturbation theory in r²SCAN, in cells with 2% less and more volume, with the shape and atoms relaxed", "program": "The DFT code, with our own scripts for the modes and their slopes", "known_error": "In our tests on 14 insulators without moments, half of 62 measured slopes, all under 10 cm⁻¹ per GPa, were met within 0.4, and nine in ten within 1.1."}, "notes": ["A Grüneisen parameter is −d ln ν/d ln V, and a slope is that times the frequency over the bulk modulus, both at zero pressure and 0 K.", "In our tests, two codes' Grüneisen parameters differed by up to 0.15 for lines above 170 cm⁻¹, and mostly by up to 0.4 for those from 90 to 150, and none under 90 was compared. For a line near 90 cm⁻¹ that pressure softens fast, they were −5.9 and −4.4.", "Polar modes are taken at their transverse frequencies.", "The remaining notes are on the crystal's structure and ground state.", "In a wide-gap oxide of Ti, V, Nb, Ta, Mo or W, the gap in r²SCAN is typically 0 to 15% below the measured edge of absorption, by our tests."], "structure": {"cell": {"a": 14.218, "b": 5.716, "c": 5.028}, "sites": [["Mg", "4c", 0, 0.1655, 0.25], ["Nb", "8d", 0.1597, 0.3161, 0.748], ["O", "8d", 0.0793, 0.1154, 0.5904], ["O", "8d", 0.0958, 0.3948, 0.0714], ["O", "8d", 0.2444, 0.375, 0.4202]], "relaxed_in": "r²SCAN", "starting_structure": "a measured one from the Crystallography Open Database"}, "values": {"highest_mode_slope_cm-1_per_GPa": 3.9, "highest_mode_gruneisen_parameter": 0.64, "least_gruneisen_parameter_of_modes_from_50_cm-1": -1.3, "modes": [{"frequency_cm-1": 75, "symmetry": "B3g", "allowed_in": "Raman", "gruneisen_parameter": 2.2, "slope_cm-1_per_GPa": 1.1, "kinetic_energy_and_motion": "Nb 75%, O 24%"}, {"frequency_cm-1": 82, "symmetry": "Ag", "allowed_in": "Raman", "gruneisen_parameter": 1.1, "slope_cm-1_per_GPa": 0.6, "kinetic_energy_and_motion": "Nb 75%, O 25%"}, {"frequency_cm-1": 94, "symmetry": "Au", "allowed_in": "neither Raman nor infrared", "gruneisen_parameter": 2.3, "slope_cm-1_per_GPa": 1.4, "kinetic_energy_and_motion": "Nb 57%, O 29%"}, {"frequency_cm-1": 119, "symmetry": "B3u", "allowed_in": "infrared", "gruneisen_parameter": -0.1, "slope_cm-1_per_GPa": -0.1, "kinetic_energy_and_motion": "Nb 52%, O 33%, Mg 15%"}, {"frequency_cm-1": 126, "symmetry": "B2g", "allowed_in": "Raman", "gruneisen_parameter": 1.5, "slope_cm-1_per_GPa": 1.3, "kinetic_energy_and_motion": "Nb 73%, O 26%"}, {"frequency_cm-1": 136, "symmetry": "B2u", "allowed_in": "infrared", "gruneisen_parameter": 1.8, "slope_cm-1_per_GPa": 1.6, "kinetic_energy_and_motion": "Nb 88%"}, {"frequency_cm-1": 145, "symmetry": "B1g", "allowed_in": "Raman", "gruneisen_parameter": 2.1, "slope_cm-1_per_GPa": 2.0, "kinetic_energy_and_motion": "Nb 69%, O 30%"}, {"frequency_cm-1": 148, "symmetry": "B3g", "allowed_in": "Raman", "gruneisen_parameter": 1.8, "slope_cm-1_per_GPa": 1.8, "kinetic_energy_and_motion": "Nb 83%"}, {"frequency_cm-1": 151, "symmetry": "B2g", "allowed_in": "Raman", "gruneisen_parameter": 0.3, "slope_cm-1_per_GPa": 0.3, "kinetic_energy_and_motion": "Nb 68%, O 26%"}, {"frequency_cm-1": 166, "symmetry": "B1u", "allowed_in": "infrared", "gruneisen_parameter": -0.1, "slope_cm-1_per_GPa": -0.1, "kinetic_energy_and_motion": "Nb 73%, O 22%"}, {"frequency_cm-1": 166, "symmetry": "Ag", "allowed_in": "Raman", "gruneisen_parameter": 0.0, "slope_cm-1_per_GPa": 0.0, "kinetic_energy_and_motion": "Nb 69%, O 21%"}, {"frequency_cm-1": 189, "symmetry": "B1u", "allowed_in": "infrared", "gruneisen_parameter": 1.61, "slope_cm-1_per_GPa": 2.0, "kinetic_energy_and_motion": "O 43%, Nb 42%"}, {"frequency_cm-1": 189, "symmetry": "B1g", "allowed_in": "Raman", "gruneisen_parameter": 0.03, "slope_cm-1_per_GPa": 0.0, "kinetic_energy_and_motion": "Nb 54%, O 41%"}, {"frequency_cm-1": 200, "symmetry": "B3g", "allowed_in": "Raman", "gruneisen_parameter": -0.14, "slope_cm-1_per_GPa": -0.2, "kinetic_energy_and_motion": "O 89%"}, {"frequency_cm-1": 203, "symmetry": "B1g", "allowed_in": "Raman", "gruneisen_parameter": 0.79, "slope_cm-1_per_GPa": 1.1, "kinetic_energy_and_motion": "Nb 72%"}, {"frequency_cm-1": 204, "symmetry": "Au", "allowed_in": "neither Raman nor infrared", "gruneisen_parameter": 0.4, "slope_cm-1_per_GPa": 0.6, "kinetic_energy_and_motion": "Nb 74%, O 25%"}, {"frequency_cm-1": 205, "symmetry": "B2u", "allowed_in": "infrared", "gruneisen_parameter": 0.35, "slope_cm-1_per_GPa": 0.5, "kinetic_energy_and_motion": "O 83%"}, {"frequency_cm-1": 218, "symmetry": "B1u", "allowed_in": "infrared", "gruneisen_parameter": -1.3, "slope_cm-1_per_GPa": -1.9, "kinetic_energy_and_motion": "O 85%"}, {"frequency_cm-1": 219, "symmetry": "Au", "allowed_in": "neither Raman nor infrared", "gruneisen_parameter": 0.65, "slope_cm-1_per_GPa": 0.9, "kinetic_energy_and_motion": "Nb 79%"}, {"frequency_cm-1": 220, "symmetry": "B3u", "allowed_in": "infrared", "gruneisen_parameter": 1.65, "slope_cm-1_per_GPa": 2.4, "kinetic_energy_and_motion": "O 53%, Nb 39%"}, {"frequency_cm-1": 221, "symmetry": "Ag", "allowed_in": "Raman", "gruneisen_parameter": -0.72, "slope_cm-1_per_GPa": -1.1, "kinetic_energy_and_motion": "O 76%, Nb 22%"}, {"frequency_cm-1": 223, "symmetry": "B2g", "allowed_in": "Raman", "gruneisen_parameter": 1.05, "slope_cm-1_per_GPa": 1.6, "kinetic_energy_and_motion": "Nb 69%, O 18%"}, {"frequency_cm-1": 228, "symmetry": "B1u", "allowed_in": "infrared", "gruneisen_parameter": 1.29, "slope_cm-1_per_GPa": 2.0, "kinetic_energy_and_motion": "O 65%, Nb 20%"}, {"frequency_cm-1": 229, "symmetry": "Ag", "allowed_in": "Raman", "gruneisen_parameter": 2.17, "slope_cm-1_per_GPa": 3.3, "kinetic_energy_and_motion": "O 64%, Nb 33%"}, {"frequency_cm-1": 230, "symmetry": "B3u", "allowed_in": "infrared", "gruneisen_parameter": -0.23, "slope_cm-1_per_GPa": -0.3, "kinetic_energy_and_motion": "O 64%, Nb 24%"}, {"frequency_cm-1": 237, "symmetry": "B3u", "allowed_in": "infrared", "gruneisen_parameter": -0.4, "slope_cm-1_per_GPa": -0.6, "kinetic_energy_and_motion": "O 61%, Nb 30%"}, {"frequency_cm-1": 238, "symmetry": "B3g", "allowed_in": "Raman", "gruneisen_parameter": 1.26, "slope_cm-1_per_GPa": 2.0, "kinetic_energy_and_motion": "Nb 53%, O 32%, Mg 15%"}, {"frequency_cm-1": 242, "symmetry": "B1g", "allowed_in": "Raman", "gruneisen_parameter": -0.73, "slope_cm-1_per_GPa": -1.2, "kinetic_energy_and_motion": "Nb 44%, O 42%"}, {"frequency_cm-1": 248, "symmetry": "B2u", "allowed_in": "infrared", "gruneisen_parameter": 1.19, "slope_cm-1_per_GPa": 2.0, "kinetic_energy_and_motion": "Nb 54%, O 36%"}, {"frequency_cm-1": 258, "symmetry": "B3u", "allowed_in": "infrared", "gruneisen_parameter": 0.21, "slope_cm-1_per_GPa": 0.4, "kinetic_energy_and_motion": "O 42%, Nb 38%, Mg 21%"}, {"frequency_cm-1": 259, "symmetry": "B1u", "allowed_in": "infrared", "gruneisen_parameter": 1.08, "slope_cm-1_per_GPa": 1.9, "kinetic_energy_and_motion": "O 53%, Nb 31%, Mg 15%"}, {"frequency_cm-1": 264, "symmetry": "Au", "allowed_in": "neither Raman nor infrared", "gruneisen_parameter": 0.4, "slope_cm-1_per_GPa": 0.7, "kinetic_energy_and_motion": "Nb 37%, O 33%, Mg 30%"}, {"frequency_cm-1": 264, "symmetry": "B3g", "allowed_in": "Raman", "gruneisen_parameter": 1.7, "slope_cm-1_per_GPa": 3.0, "kinetic_energy_and_motion": "Mg 73%, O 27%"}, {"frequency_cm-1": 267, "symmetry": "B1g", "allowed_in": "Raman", "gruneisen_parameter": 1.34, "slope_cm-1_per_GPa": 2.4, "kinetic_energy_and_motion": "Mg 51%, O 43%"}, {"frequency_cm-1": 268, "symmetry": "B2g", "allowed_in": "Raman", "gruneisen_parameter": 0.63, "slope_cm-1_per_GPa": 1.1, "kinetic_energy_and_motion": "O 83%, Nb 17%"}, {"frequency_cm-1": 269, "symmetry": "B2u", "allowed_in": "infrared", "gruneisen_parameter": 1.81, "slope_cm-1_per_GPa": 3.3, "kinetic_energy_and_motion": "O 66%, Mg 23%"}, {"frequency_cm-1": 278, "symmetry": "B3g", "allowed_in": "Raman", "gruneisen_parameter": 0.12, "slope_cm-1_per_GPa": 0.2, "kinetic_energy_and_motion": "O 97%"}, {"frequency_cm-1": 280, "symmetry": "Ag", "allowed_in": "Raman", "gruneisen_parameter": 1.58, "slope_cm-1_per_GPa": 3.0, "kinetic_energy_and_motion": "Mg 43%, O 33%, Nb 24%"}, {"frequency_cm-1": 282, "symmetry": "B2g", "allowed_in": "Raman", "gruneisen_parameter": 0.25, "slope_cm-1_per_GPa": 0.5, "kinetic_energy_and_motion": "O 62%, Mg 26%"}, {"frequency_cm-1": 286, "symmetry": "Au", "allowed_in": "neither Raman nor infrared", "gruneisen_parameter": 0.93, "slope_cm-1_per_GPa": 1.8, "kinetic_energy_and_motion": "O 71%, Mg 22%"}, {"frequency_cm-1": 297, "symmetry": "Ag", "allowed_in": "Raman", "gruneisen_parameter": 0.26, "slope_cm-1_per_GPa": 0.5, "kinetic_energy_and_motion": "O 85%"}, {"frequency_cm-1": 297, "symmetry": "B1u", "allowed_in": "infrared", "gruneisen_parameter": 0.4, "slope_cm-1_per_GPa": 0.8, "kinetic_energy_and_motion": "O 85%"}, {"frequency_cm-1": 300, "symmetry": "B2u", "allowed_in": "infrared", "gruneisen_parameter": 1.36, "slope_cm-1_per_GPa": 2.8, "kinetic_energy_and_motion": "O 62%, Mg 36%"}, {"frequency_cm-1": 305, "symmetry": "B2g", "allowed_in": "Raman", "gruneisen_parameter": 0.81, "slope_cm-1_per_GPa": 1.6, "kinetic_energy_and_motion": "O 66%, Mg 23%"}, {"frequency_cm-1": 309, "symmetry": "B1g", "allowed_in": "Raman", "gruneisen_parameter": 0.91, "slope_cm-1_per_GPa": 1.9, "kinetic_energy_and_motion": "O 87%"}, {"frequency_cm-1": 316, "symmetry": "Au", "allowed_in": "neither Raman nor infrared", "gruneisen_parameter": 1.15, "slope_cm-1_per_GPa": 2.4, "kinetic_energy_and_motion": "O 79%, Mg 19%"}, {"frequency_cm-1": 316, "symmetry": "Ag", "allowed_in": "Raman", "gruneisen_parameter": 1.76, "slope_cm-1_per_GPa": 3.7, "kinetic_energy_and_motion": "O 65%, Mg 18%, Nb 17%"}, {"frequency_cm-1": 319, "symmetry": "B3u", "allowed_in": "infrared", "gruneisen_parameter": 3.14, "slope_cm-1_per_GPa": 6.7, "kinetic_energy_and_motion": "Mg 70%, O 25%"}, {"frequency_cm-1": 325, "symmetry": "B1g", "allowed_in": "Raman", "gruneisen_parameter": 1.7, "slope_cm-1_per_GPa": 3.7, "kinetic_energy_and_motion": "O 58%, Mg 36%"}, {"frequency_cm-1": 330, "symmetry": "B2g", "allowed_in": "Raman", "gruneisen_parameter": 2.59, "slope_cm-1_per_GPa": 5.7, "kinetic_energy_and_motion": "O 70%, Mg 27%"}, {"frequency_cm-1": 339, "symmetry": "Au", "allowed_in": "neither Raman nor infrared", "gruneisen_parameter": 0.69, "slope_cm-1_per_GPa": 1.6, "kinetic_energy_and_motion": "O 87%"}, {"frequency_cm-1": 341, "symmetry": "B1u", "allowed_in": "infrared", "gruneisen_parameter": 1.72, "slope_cm-1_per_GPa": 3.9, "kinetic_energy_and_motion": "O 54%, Mg 39%"}, {"frequency_cm-1": 346, "symmetry": "Ag", "allowed_in": "Raman", "gruneisen_parameter": 1.34, "slope_cm-1_per_GPa": 3.1, "kinetic_energy_and_motion": "O 82%, Mg 16%"}, {"frequency_cm-1": 348, "symmetry": "B2u", "allowed_in": "infrared", "gruneisen_parameter": 0.52, "slope_cm-1_per_GPa": 1.2, "kinetic_energy_and_motion": "O 68%, Nb 29%"}, {"frequency_cm-1": 355, "symmetry": "B3g", "allowed_in": "Raman", "gruneisen_parameter": 1.5, "slope_cm-1_per_GPa": 3.6, "kinetic_energy_and_motion": "O 51%, Mg 40%"}, {"frequency_cm-1": 357, "symmetry": "B3g", "allowed_in": "Raman", "gruneisen_parameter": 2.05, "slope_cm-1_per_GPa": 4.9, "kinetic_energy_and_motion": "O 48%, Mg 30%, Nb 22%"}, {"frequency_cm-1": 363, "symmetry": "B3u", "allowed_in": "infrared", "gruneisen_parameter": 1.16, "slope_cm-1_per_GPa": 2.8, "kinetic_energy_and_motion": "O 71%, Mg 27%"}, {"frequency_cm-1": 385, "symmetry": "B1g", "allowed_in": "Raman", "gruneisen_parameter": 1.45, "slope_cm-1_per_GPa": 3.8, "kinetic_energy_and_motion": "Mg 54%, O 34%"}, {"frequency_cm-1": 394, "symmetry": "B3u", "allowed_in": "infrared", "gruneisen_parameter": 1.08, "slope_cm-1_per_GPa": 2.9, "kinetic_energy_and_motion": "O 77%, Mg 21%"}, {"frequency_cm-1": 397, "symmetry": "B3g", "allowed_in": "Raman", "gruneisen_parameter": 1.94, "slope_cm-1_per_GPa": 5.2, "kinetic_energy_and_motion": "O 72%, Mg 26%"}, {"frequency_cm-1": 400, "symmetry": "B2g", "allowed_in": "Raman", "gruneisen_parameter": 0.43, "slope_cm-1_per_GPa": 1.2, "kinetic_energy_and_motion": "O 96%"}, {"frequency_cm-1": 402, "symmetry": "B1u", "allowed_in": "infrared", "gruneisen_parameter": 1.37, "slope_cm-1_per_GPa": 3.7, "kinetic_energy_and_motion": "O 54%, Mg 23%, Nb 23%"}, {"frequency_cm-1": 408, "symmetry": "B1g", "allowed_in": "Raman", "gruneisen_parameter": 2.05, "slope_cm-1_per_GPa": 5.6, "kinetic_energy_and_motion": "O 82%"}, {"frequency_cm-1": 410, "symmetry": "Au", "allowed_in": "neither Raman nor infrared", "gruneisen_parameter": 1.85, "slope_cm-1_per_GPa": 5.1, "kinetic_energy_and_motion": "O 94%"}, {"frequency_cm-1": 411, "symmetry": "Ag", "allowed_in": "Raman", "gruneisen_parameter": 0.98, "slope_cm-1_per_GPa": 2.7, "kinetic_energy_and_motion": "O 83%"}, {"frequency_cm-1": 416, "symmetry": "B2u", "allowed_in": "infrared", "gruneisen_parameter": 1.64, "slope_cm-1_per_GPa": 4.6, "kinetic_energy_and_motion": "O 93%"}, {"frequency_cm-1": 433, "symmetry": "B3g", "allowed_in": "Raman", "gruneisen_parameter": 1.45, "slope_cm-1_per_GPa": 4.2, "kinetic_energy_and_motion": "O 77%, Nb 19%; stretches Nb–O"}, {"frequency_cm-1": 439, "symmetry": "B1u", "allowed_in": "infrared", "gruneisen_parameter": 1.11, "slope_cm-1_per_GPa": 3.3, "kinetic_energy_and_motion": "O 59%, Mg 39%"}, {"frequency_cm-1": 444, "symmetry": "B1g", "allowed_in": "Raman", "gruneisen_parameter": 1.26, "slope_cm-1_per_GPa": 3.8, "kinetic_energy_and_motion": "O 100%"}, {"frequency_cm-1": 449, "symmetry": "B2u", "allowed_in": "infrared", "gruneisen_parameter": 1.09, "slope_cm-1_per_GPa": 3.3, "kinetic_energy_and_motion": "O 78%, Nb 22%; stretches Nb–O"}, {"frequency_cm-1": 453, "symmetry": "Au", "allowed_in": "neither Raman nor infrared", "gruneisen_parameter": 1.37, "slope_cm-1_per_GPa": 4.2, "kinetic_energy_and_motion": "O 97%"}, {"frequency_cm-1": 454, "symmetry": "B2u", "allowed_in": "infrared", "gruneisen_parameter": 1.14, "slope_cm-1_per_GPa": 3.5, "kinetic_energy_and_motion": "O 98%"}, {"frequency_cm-1": 455, "symmetry": "B3g", "allowed_in": "Raman", "gruneisen_parameter": 0.89, "slope_cm-1_per_GPa": 2.7, "kinetic_energy_and_motion": "O 91%"}, {"frequency_cm-1": 462, "symmetry": "B3u", "allowed_in": "infrared", "gruneisen_parameter": 1.57, "slope_cm-1_per_GPa": 4.9, "kinetic_energy_and_motion": "O 92%; stretches Nb–O"}, {"frequency_cm-1": 463, "symmetry": "B2g", "allowed_in": "Raman", "gruneisen_parameter": 1.36, "slope_cm-1_per_GPa": 4.2, "kinetic_energy_and_motion": "O 92%; stretches Nb–O"}, {"frequency_cm-1": 484, "symmetry": "Ag", "allowed_in": "Raman", "gruneisen_parameter": 1.61, "slope_cm-1_per_GPa": 5.2, "kinetic_energy_and_motion": "O 98%; stretches Nb–O"}, {"frequency_cm-1": 492, "symmetry": "B3u", "allowed_in": "infrared", "gruneisen_parameter": 1.25, "slope_cm-1_per_GPa": 4.1, "kinetic_energy_and_motion": "O 95%; stretches Nb–O"}, {"frequency_cm-1": 493, "symmetry": "B2g", "allowed_in": "Raman", "gruneisen_parameter": 1.18, "slope_cm-1_per_GPa": 3.9, "kinetic_energy_and_motion": "O 97%; stretches Nb–O"}, {"frequency_cm-1": 501, "symmetry": "B1u", "allowed_in": "infrared", "gruneisen_parameter": 1.56, "slope_cm-1_per_GPa": 5.2, "kinetic_energy_and_motion": "O 89%; stretches Nb–O"}, {"frequency_cm-1": 508, "symmetry": "B1g", "allowed_in": "Raman", "gruneisen_parameter": 1.78, "slope_cm-1_per_GPa": 6.1, "kinetic_energy_and_motion": "O 92%; stretches Nb–O"}, {"frequency_cm-1": 525, "symmetry": "Ag", "allowed_in": "Raman", "gruneisen_parameter": 1.11, "slope_cm-1_per_GPa": 3.9, "kinetic_energy_and_motion": "O 96%; stretches Nb–O"}, {"frequency_cm-1": 526, "symmetry": "B1u", "allowed_in": "infrared", "gruneisen_parameter": 1.21, "slope_cm-1_per_GPa": 4.3, "kinetic_energy_and_motion": "O 91%; stretches Nb–O"}, {"frequency_cm-1": 536, "symmetry": "Au", "allowed_in": "neither Raman nor infrared", "gruneisen_parameter": 1.43, "slope_cm-1_per_GPa": 5.1, "kinetic_energy_and_motion": "O 94%; stretches Nb–O"}, {"frequency_cm-1": 564, "symmetry": "B1g", "allowed_in": "Raman", "gruneisen_parameter": 1.3, "slope_cm-1_per_GPa": 4.9, "kinetic_energy_and_motion": "O 94%; stretches Nb–O"}, {"frequency_cm-1": 568, "symmetry": "Au", "allowed_in": "neither Raman nor infrared", "gruneisen_parameter": 1.3, "slope_cm-1_per_GPa": 5.0, "kinetic_energy_and_motion": "O 94%; stretches Nb–O"}, {"frequency_cm-1": 582, "symmetry": "B3u", "allowed_in": "infrared", "gruneisen_parameter": 0.81, "slope_cm-1_per_GPa": 3.1, "kinetic_energy_and_motion": "O 83%, Nb 16%; stretches Nb–O"}, {"frequency_cm-1": 607, "symmetry": "B3g", "allowed_in": "Raman", "gruneisen_parameter": 1.35, "slope_cm-1_per_GPa": 5.5, "kinetic_energy_and_motion": "O 97%; stretches Nb–O"}, {"frequency_cm-1": 623, "symmetry": "B2u", "allowed_in": "infrared", "gruneisen_parameter": 1.32, "slope_cm-1_per_GPa": 5.5, "kinetic_energy_and_motion": "O 97%; stretches Nb–O"}, {"frequency_cm-1": 628, "symmetry": "B1u", "allowed_in": "infrared", "gruneisen_parameter": 0.98, "slope_cm-1_per_GPa": 4.1, "kinetic_energy_and_motion": "O 85%; stretches Nb–O"}, {"frequency_cm-1": 643, "symmetry": "B2g", "allowed_in": "Raman", "gruneisen_parameter": 0.89, "slope_cm-1_per_GPa": 3.8, "kinetic_energy_and_motion": "O 86%; stretches Nb–O"}, {"frequency_cm-1": 656, "symmetry": "Ag", "allowed_in": "Raman", "gruneisen_parameter": 0.89, "slope_cm-1_per_GPa": 3.9, "kinetic_energy_and_motion": "O 85%; stretches Nb–O"}, {"frequency_cm-1": 681, "symmetry": "Au", "allowed_in": "neither Raman nor infrared", "gruneisen_parameter": 0.85, "slope_cm-1_per_GPa": 3.9, "kinetic_energy_and_motion": "O 88%; stretches Nb–O"}, {"frequency_cm-1": 692, "symmetry": "B1g", "allowed_in": "Raman", "gruneisen_parameter": 0.78, "slope_cm-1_per_GPa": 3.6, "kinetic_energy_and_motion": "O 90%; stretches Nb–O"}, {"frequency_cm-1": 713, "symmetry": "B3u", "allowed_in": "infrared", "gruneisen_parameter": 0.84, "slope_cm-1_per_GPa": 4.0, "kinetic_energy_and_motion": "O 81%, Nb 16%; stretches Nb–O"}, {"frequency_cm-1": 713, "symmetry": "B2u", "allowed_in": "infrared", "gruneisen_parameter": 0.7, "slope_cm-1_per_GPa": 3.3, "kinetic_energy_and_motion": "O 84%, Nb 16%; stretches Nb–O"}, {"frequency_cm-1": 725, "symmetry": "B3g", "allowed_in": "Raman", "gruneisen_parameter": 0.66, "slope_cm-1_per_GPa": 3.2, "kinetic_energy_and_motion": "O 88%; stretches Nb–O"}, {"frequency_cm-1": 811, "symmetry": "Au", "allowed_in": "neither Raman nor infrared", "gruneisen_parameter": 0.67, "slope_cm-1_per_GPa": 3.6, "kinetic_energy_and_motion": "O 95%; stretches Nb–O"}, {"frequency_cm-1": 820, "symmetry": "B2u", "allowed_in": "infrared", "gruneisen_parameter": 0.64, "slope_cm-1_per_GPa": 3.5, "kinetic_energy_and_motion": "O 96%; stretches Nb–O"}, {"frequency_cm-1": 827, "symmetry": "B2g", "allowed_in": "Raman", "gruneisen_parameter": 0.68, "slope_cm-1_per_GPa": 3.8, "kinetic_energy_and_motion": "O 91%; stretches Nb–O"}, {"frequency_cm-1": 842, "symmetry": "B1g", "allowed_in": "Raman", "gruneisen_parameter": 0.78, "slope_cm-1_per_GPa": 4.4, "kinetic_energy_and_motion": "O 94%; stretches Nb–O"}, {"frequency_cm-1": 843, "symmetry": "B3u", "allowed_in": "infrared", "gruneisen_parameter": 0.65, "slope_cm-1_per_GPa": 3.6, "kinetic_energy_and_motion": "O 94%; stretches Nb–O"}, {"frequency_cm-1": 848, "symmetry": "B3g", "allowed_in": "Raman", "gruneisen_parameter": 0.76, "slope_cm-1_per_GPa": 4.3, "kinetic_energy_and_motion": "O 94%; stretches Nb–O"}, {"frequency_cm-1": 878, "symmetry": "B1u", "allowed_in": "infrared", "gruneisen_parameter": 0.63, "slope_cm-1_per_GPa": 3.7, "kinetic_energy_and_motion": "O 85%; stretches Nb–O"}, {"frequency_cm-1": 904, "symmetry": "Ag", "allowed_in": "Raman", "gruneisen_parameter": 0.64, "slope_cm-1_per_GPa": 3.9, "kinetic_energy_and_motion": "O 88%; stretches Nb–O"}, {"frequency_cm-1": 907, "symmetry": "B2g", "allowed_in": "Raman", "gruneisen_parameter": 0.64, "slope_cm-1_per_GPa": 3.9, "kinetic_energy_and_motion": "O 87%; stretches Nb–O"}], "bulk_modulus_GPa": 149, "percent_change_of_axes_for_1_percent_of_volume": {"a": 0.29, "b": 0.43, "c": 0.28}}, "ground_state": {"method": "r²SCAN", "program": "dft", "energy_above_hull_meV_per_atom": 0, "magnetic_order": "none"}, "notes_on_the_results": {"notes": ["A separate calculation of its harmonic spectrum, by frozen waves, found no imaginary mode at its own wavevectors."]}, "run_times": {"this_property": ["r²SCAN relaxation in a fixed cell, 6 runs (36 atoms, 100 k-points): from 17 s (1 step) to 39 s (2 steps) on 16 vCPUs, summing to 3.2 min.", "r²SCAN DFPT Γ-point phonons with their ground state, 3 runs (36 atoms, 24 k-points): 83 s to 1.7 min each on 16 vCPUs (AMD EPYC), summing to 4.5 min.", "Together these used 2.1 vCPU-hours."]}}